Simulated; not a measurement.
{"formula": "Nb5Ge3", "space_group": "I4/mcm", "property": "electron–phonon coupling and superconductivity", "method": {"name": "Harmonic phonons and their coupling to the electrons by linear response in r²SCAN, without spin–orbit coupling, and then the isotropic Eliashberg equations, with an assumed μ* of 0.13, the conventional value (arXiv:cond-mat/9604124), which we take at the phonons' root mean square energy", "program": "dft", "known_error": "In our tests on 39 superconductors it gave 0.3 to 5.5 times the measured transition temperature, and typically 1.3 times, on 20 its λ was typically 1.5 times the value inferred from experiment, and a few metals that hardly superconduct, or don't, got transitions of up to 12 K."}, "notes": ["The mesh of phonons stands for a supercell 12 Å wide. The electrons' smearing of 0.4 eV, with which the phonons were calculated, can hide a weak charge-density wave. For the sums over the Fermi surface, the phonons and their coupling were interpolated onto a much denser mesh.", "Our own script gets the gap at 0 K, which is Δ and not 2Δ, from the isotropic transition by Mitrović's fit, the coherence length from that gap, and the penetration depth from λ and the plasma energy, as means over directions for a crystal without defects."], "caution": "Some of these results are doubtful; see the notes after them.", "structure": {"cell": {"a": 6.685, "c": 12.029}, "sites": [["Nb", "4c", 0, 0, 0], ["Nb", "16l", 0.1633, 0.6633, 0.1521], ["Ge", "4a", 0, 0, 0.25], ["Ge", "8h", 0.3656, 0.8656, 0]], "relaxed_in": "r²SCAN", "starting_structure": "a calculated one from the Materials Project"}, "values": {"electron_phonon_coupling_lambda": 0.43, "lambda_by_the_element_that_moves": {"Nb": 0.29, "Ge": 0.13}, "three_lowest_branches_share_of_lambda_percent": 7, "most_strongly_coupled_share_of_the_zone_that_gives_half_of_lambda_percent": 46, "superconducting_temperature_K": 0.59, "superconducting_temperature_at_other_mu_star_K": {"0.10": 1.3, "0.16": 0.22}, "superconducting_temperature_anisotropic_K": 0.6, "superconducting_temperature_by_mcmillans_formula_K": 0.66, "superconducting_temperature_by_allen_and_dynes_formula_K": 0.67, "superconducting_gap_meV": 0.09, "london_penetration_depth_nm": 63, "coherence_length_nm": 760, "sommerfeld_coefficient_with_phonon_enhancement_mJ_per_K2_per_mol_of_formula_units": 11, "states_of_both_spins_at_fermi_level_per_eV_per_atom": 0.42, "plasma_energy_eV": 3.7, "root_mean_square_fermi_speed_1e6_m_per_s": 0.46, "coupling_weighted_logarithmic_mean_phonon_energy_meV": 20, "coupling_weighted_root_mean_square_phonon_energy_meV": 22, "lambda_times_mean_square_phonon_energy_meV2": 200, "phonon_energy_below_which_half_of_lambda_lies_meV": 19, "highest_phonon_energy_meV": 40}, "measured": ["Measured: superconducting temperature 1.02 K."], "ground_state": {"method": "r²SCAN", "program": "dft", "energy_above_hull_meV_per_atom": 0, "magnetic_order": "none"}, "notes_on_the_results": {"notes": ["The anisotropic transition temperature is from equations that let the gap vary over the Fermi surface, and follow the density of states away from the Fermi level. At a quarter of that temperature, the middle 90% of the states at the Fermi level have gaps of 0.083 to 0.098 meV, a spread of 17% of their mean. With a transition under 1 K, that spread is unsure, and isn't among the values.", "With an eighth of the points on the mesh for the Fermi surface, λ comes out 11% lower, and the transition 0.4 K lower. That is usually mostly the coarser mesh's own error, and no error bar. The full mesh's density of states is within 3% of the converged one. The phonons' own mesh wasn't refined. The phonons were calculated directly at none of the wavevectors that would double the primitive cell, so an instability there could be missed."]}, "run_times": {"this_property": ["r²SCAN single point, 2 runs (16 atoms): 7 s (32 k-points) and 24 s (392 k-points) on 4 vCPUs (AMD EPYC).", "r²SCAN relaxation (16 atoms, 147 k-points, 2 steps): 6 s on 16 vCPUs (AMD EPYC).", "r²SCAN DFPT electron–phonon coupling with its ground state, Boltzmann resistivity and Eliashberg equations (16 atoms, 243 k-points, 9-point q-mesh, 4,608-point fine k- and q-mesh): 5.1 h on 60 vCPUs (Intel Xeon).", "Together these used 303 vCPU-hours."]}}